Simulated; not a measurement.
{"formula": "Sr3NiNb2O9", "space_group": "P-3m1", "property": "magnetic ground state among collinear orders", "method": {"name": "r²SCAN+U (U = 2.4 eV on Ni)", "program": "dft", "known_error": "On oxides and halides with a U in our tests, it told rightly whether a magnet has a net moment or is an antiferromagnet in 158 of 184, missed measured ordered moments by 0.3 μB on average, and gave an order to 10 of 11 that really have none. Its competing phases and elements may have used one too. Put on one zero, their energies agreed within 0.13 meV per atom in nine of ten, but about one magnetic run in fifty ended in another state."}, "notes": ["The moments are spins alone, and a site's is that within a sphere whose radius is about 0.4 of its atom's shortest bond.", "A label such as O2 counts that element's sites, in the structure's order.", "In our tests on oxides of divalent Mn or Ni, the gap in r²SCAN with a U was mostly too narrow, by up to 1.8 eV.", "The nearest spins form triangles, whose three spins can't all be opposed. So a non-collinear order, which this search leaves out, may be lower."], "caution": "Some of these results are doubtful; see the notes after them.", "values": {"magnetic_order": "antiferromagnetic", "kind_of_order_is_decided_in_this_method": true, "net_moment_μB_per_formula_unit": 0.0, "site_moments_μB": {"Ni": [1.71, -1.71], "O2": [0.04, -0.04]}, "list_of_orders": [{"order": "the ground state's order (spins opposed in 2/3 of the Ni–Ni pairs at 5.65 Å and none at 6.94 Å)", "energy_meV_per_magnetic_atom": -2.9}, {"order": "spins opposed in 2/3 of the Ni–Ni pairs at 5.65 Å and all at 6.94 Å", "energy_meV_per_magnetic_atom": -2.0}, {"order": "spins opposed in none of the Ni–Ni pairs at 5.65 Å and all at 6.94 Å", "energy_meV_per_magnetic_atom": -1.0}, {"order": "parallel spins", "energy_meV_per_magnetic_atom": 0}]}, "structure": {"cell": {"a": 5.646, "c": 6.94}, "sites": [["Sr", "1a", 0, 0, 0], ["Sr", "2d", "1/3", "2/3", 0.3356], ["Ni", "1b", 0, 0, 0.5], ["Nb", "2d", "1/3", "2/3", 0.8194], ["O", "3e", 0.5, 0, 0], ["O", "6i", 0.1688, 0.8312, 0.6715]], "relaxed_in": "r²SCAN+U (U = 2.4 eV on Ni)", "starting_structure": "a calculated one, made by putting other elements into a structure from the Materials Project or the Crystallography Open Database and relaxing it with the learned potential PET-OMat"}, "ground_state": {"method": "r²SCAN+U", "program": "dft", "energy_above_hull_meV_per_atom": 0}, "notes_on_the_results": {"notes": ["By their coarse meshes of k-points, the list's energies can be several meV off.", "Spins are opposed in 2/3 of the Ni–Ni pairs at 5.65 Å and in none at 6.94 Å. The spins form alternating (100) layers, 4.9 Å apart.", "This is the lowest state found from five collinear starts. The list's distances and energies, per Ni, are from rougher runs with fewer k-points, on the structure relaxed from parallel spins. With the full k-points, and relaxed only where that promised a gain, this state lies 2.3 meV per Ni below parallel spins. Relaxing this order promised next to no gain, so its structure is the one to which the parallel start relaxed. The list leaves out the state without moments, which lies at +2564."]}}